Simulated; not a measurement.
{"film": "amorphous In–Zn oxide (In:Zn = 1:1)", "defect": "an added H₂ molecule", "method": "Plane-wave PAW DFT in our DFT code, at the one k-point (¼, ¼, ¼) and at the film's own fixed lattice. r²SCAN found the structures, with the middle of a smooth cutoff at 330 eV in the searches and then at 540 eV. HSE06, DD-PBE0 and HISS are single points at those structures, at 510 eV. DD-PBE0 has 1/ε∞ = 0.248 of exact exchange, by the film's calculated ε∞, and HISS is a double range-separated hybrid. An even number of electrons was relaxed without spin, and then tested for a lower magnetic state in r²SCAN, but in the hybrids only at saddles with a narrow gap. \"HSE06, relaxed\" is no single point, but has each structure converged again in HSE06. At each charge DFT relaxed starting structures about the site, and for a full shell that stayed there a learned potential proposed more. The lowest form at the site was taken, which needn't be the lowest in the cell. Where hops were searched, it then settled, step by step, into any lower minimum that it reaches with its electrons kept, either over less than 0.2 eV or, if that minimum is no hop away, by a way no higher than its lowest hop. Values are for the settled form unless they say otherwise. Only intact H₂ was searched, and a split pair may lie lower. Its turning is treated as a harmonic vibration, which is crude in a wide void. A formation energy has the Fermi level at the conduction edge, counts O from ½O₂ and H from ½H₂ at rest, and has Kumagai and Oba's correction for a charge's images. A level (q/q′) is the Fermi level at which those charges tie. Levels are counted from the same method's conduction edge in the perfect cell, with its atoms at rest, so a negative one is in the gap and a positive one in the band. A hop moves an O or H by over 1.5 Å to another site, or changes what an H is bonded to. It keeps any trapped electrons at every minimum and saddle on its way, and in r²SCAN has a barrier back of at least 0.15 eV. Its barrier is r²SCAN's highest saddle over the start, with no zero-point energy or correction for images. Where it has several, those within 0.1 eV of that one were tested too, and some lower ones, as where its prefactor is large. Its rate adds the waiting time over any of them that lengthens the wait by a quarter or more in some method. An untested one may still be the slowest. A rate is along that one way, and counts no time in any minimum but the start. A hop's end may fall further. A single hop may be undone, so these aren't the activation energies of diffusion. Rates are from harmonic transition-state theory with quantum modes and no thermal expansion, times Skodje and Truhlar's tunnelling factor for a parabolic barrier. A prefactor is one saddle's rate divided by exp(−barrier/kT), so it includes the zero-point energy, which the barrier leaves out. Every method's rate has r²SCAN's prefactor, in which any other mode within 15 cm⁻¹ of zero counts as 15. A site that has no such form, as one that traps nothing, has no value. A hop is a site's lowest of its sort in r²SCAN, even where the defect would sooner ionise. A site has no value where none of that sort was converged, and may have none where its search suggests a lower one, so those that have one needn't be typical. Nor has it one in a method in which the hop is shallow, with a filled level at its start or a counted saddle over the conduction edge or within 0.3 eV of it. Two sites of a cell that give the same values, as where they lead to one form, count once. Each quantity is over the sites that have it in all the methods shown, and a method that lacks over a fifth of its sites isn't shown. Sites are grouped by the metals about the vacant site, the hydroxyl's O or the hydride, and for a level about the O that was taken out.", "film's_making": "The film is modelled by 7 cubic, periodic and stoichiometric cells of 162 atoms, with no surface and no hydrogen of their own. A learned potential cooled each from a melt, at 10 K/ps from 1,900 to 700 K, at no pressure. 5 more of this film's cells were dropped for beginning to crystallise. r²SCAN relaxed the cells to zero pressure, though a cube keeps a shear stress of about 1 GPa, and aged them: it put a vacancy (neutral, and +2) or a proton at each O, or a hydride beside each metal atom, relaxed, undid that and relaxed again, and kept any form that was over 0.04 eV lower with no O–O or metal–metal bond. A wider search can still find lower ones. A sputtered or ALD film isn't made so, and its structure may differ.", "known_errors": {"levels": "At 34 sites r²SCAN's search was repeated with twice the effort and another seed. Of their 60 forms, 49 kept their energy within 0.05 eV. Seven came out lower, by up to 0.4 eV (about 30% of r²SCAN's gap), and four higher, by up to 0.75. Forms in five compositions were relaxed again in cells eight times as large, in r²SCAN at the lower cutoff and with no new search. Some bare vacancies then gave their electrons to the band, and fell by 0.4 to 1.5 eV (30% of r²SCAN's gap or more), so the small cell can hold forms that a film wouldn't. They were all three neutral ones whose filled level lay within 0.3 eV of the conduction edge, three of 13 from there to 0.7, and seven of nine at +1 within 0.6, but none of 13 deeper forms. With electrons kept at the defect, 39 levels moved by 0.05 eV (root mean square; 4% of that gap), and 81 formation energies by 0.06, but 20 others, in which more than five atoms move over 0.5 Å, by 0.18 (15%). At the same structures, 16 r²SCAN levels differed in VASP by 0.04 eV, and 40 formation energies by 0.07 (root mean squares; 3 and 5% of the gap). From each method's conduction edge, 29 levels lay on average 0.57 eV higher in r²SCAN than in the RPA with G₀W₀'s edge, and 0.40 higher in HSE06 (19 and 14% of G₀W₀'s gap). DD-PBE0's and HISS's differed from the RPA's by 2 and 5% of it (root mean squares), though their gaps are 17% wider.", "hops": "At 34 sites r²SCAN's search was repeated with twice the effort and another seed. Of their 50 lowest barriers, 37 stayed within 0.05 eV. The rest moved by a median of 24%, and three several-fold, mostly as the defect began in another form. At the full cutoff and with opposite finite differences, 12 hops' r²SCAN prefactors moved by 0.08 of a decade (root mean square; 20%), but the harmonic approximation itself wasn't tested. Converged again in cells eight times as large, in r²SCAN at the lower cutoff, 61 barriers moved by 0.10 eV (root mean square; 12% of their mean), and most where the defect rearranges the film widely. Nine more had saddles whose filled level lay over r²SCAN's conduction edge or within 0.3 eV of it, and at least four of those ionised. Even with their electrons kept at the defect, the nine fell by 25% on average (17% in HSE06 at those structures), and two by over 75%. At the same structures, 31 r²SCAN barriers differed in VASP by 0.05 eV (root mean square; 6%). Against the RPA at the same structures, 36 barriers of defects with H were on average 12% lower in r²SCAN, and 7 to 8% in HSE06 and DD-PBE0, while HISS's scattered by 12%. For 24 of bare vacancies, the root mean square difference was 5% in HSE06 and DD-PBE0, 10% in r²SCAN and 14% in HISS."}, "lab_check": {"levels": "We found no measured energy of H₂ in such a film, so that is unchecked. In crystalline ZnO, r²SCAN's harmonic H–H stretch was 1.4% under the one that measured lines imply.", "hops": "We found no measured barrier or rate that is known to be this defect's, so these values are unchecked. Models of films' anneals and transistors' drift that were built on like calculations have missed their tests against measurements."}, "density_g/cm³": 6.32, "sites": "7 in 7 cells, each chosen beside its cell's widest void", "mean_gap_eV": {"r²SCAN": 0.9, "HSE06": 1.97, "DD-PBE0": 2.64, "HISS": 2.86, "HSE06, relaxed": 2.04}, "the formation energy at charge 0, where H₂ stays whole, in eV": {"sites": 7, "mean": {"r²SCAN": 0.18, "HSE06": 0.29, "DD-PBE0": 0.28, "HISS": 0.21, "HSE06, relaxed": 0.29}, "standard_deviation": {"r²SCAN": 0.1, "HSE06": 0.1, "DD-PBE0": 0.1, "HISS": 0.1, "HSE06, relaxed": 0.1}, "least": {"r²SCAN": 0.04, "HSE06": 0.16, "DD-PBE0": 0.15, "HISS": 0.1, "HSE06, relaxed": 0.16}, "most": {"r²SCAN": 0.33, "HSE06": 0.45, "DD-PBE0": 0.43, "HISS": 0.37, "HSE06, relaxed": 0.45}}, "the barrier of the lowest hop found at charge 0 (from H₂ to one H on metal and a hydroxyl), in eV": {"sites": 7, "mean": {"r²SCAN": 0.41, "HSE06": 0.42, "DD-PBE0": 0.42, "HISS": 0.51, "HSE06, relaxed": 0.42}, "standard_deviation": {"r²SCAN": 0.18, "HSE06": 0.17, "DD-PBE0": 0.17, "HISS": 0.18, "HSE06, relaxed": 0.17}, "least": {"r²SCAN": 0.27, "HSE06": 0.28, "DD-PBE0": 0.29, "HISS": 0.35, "HSE06, relaxed": 0.28}, "most": {"r²SCAN": 0.72, "HSE06": 0.73, "DD-PBE0": 0.74, "HISS": 0.86, "HSE06, relaxed": 0.73}}, "log10 of the rate per second of the lowest hop found at charge 0 (from H₂ to one H on metal and a hydroxyl), at 100 °C": {"sites": 7, "mean": {"r²SCAN": 7.5, "HSE06": 7.4, "DD-PBE0": 7.3, "HISS": 6.2, "HSE06, relaxed": 7.3}, "standard_deviation": {"r²SCAN": 2.6, "HSE06": 2.4, "DD-PBE0": 2.4, "HISS": 2.4, "HSE06, relaxed": 2.4}}, "log10 of the rate per second of the lowest hop found at charge 0 (from H₂ to one H on metal and a hydroxyl), at 250 °C": {"sites": 7, "mean": {"r²SCAN": 8.8, "HSE06": 8.7, "DD-PBE0": 8.6, "HISS": 7.8, "HSE06, relaxed": 8.7}, "standard_deviation": {"r²SCAN": 1.9, "HSE06": 1.8, "DD-PBE0": 1.8, "HISS": 1.8, "HSE06, relaxed": 1.8}}, "log10 of the rate per second of the lowest hop found at charge 0 (from H₂ to one H on metal and a hydroxyl), at 400 °C": {"sites": 7, "mean": {"r²SCAN": 9.5, "HSE06": 9.4, "DD-PBE0": 9.4, "HISS": 8.7, "HSE06, relaxed": 9.4}, "standard_deviation": {"r²SCAN": 1.6, "HSE06": 1.5, "DD-PBE0": 1.5, "HISS": 1.5, "HSE06, relaxed": 1.5}}, "the barrier of the lowest hop found at charge 0 (H₂ moves to another place), in eV": {"sites": 6, "mean": {"r²SCAN": 1.13, "HSE06": 1.09, "DD-PBE0": 1.09, "HISS": 1.07, "HSE06, relaxed": 1.09}, "standard_deviation": {"r²SCAN": 0.34, "HSE06": 0.32, "DD-PBE0": 0.32, "HISS": 0.28, "HSE06, relaxed": 0.33}, "least": {"r²SCAN": 0.83, "HSE06": 0.79, "DD-PBE0": 0.79, "HISS": 0.76, "HSE06, relaxed": 0.8}, "most": {"r²SCAN": 1.71, "HSE06": 1.6, "DD-PBE0": 1.6, "HISS": 1.46, "HSE06, relaxed": 1.61}}, "log10 of the rate per second of the lowest hop found at charge 0 (H₂ moves to another place), at 100 °C": {"sites": 6, "mean": {"r²SCAN": -3.3, "HSE06": -2.8, "DD-PBE0": -2.8, "HISS": -2.6, "HSE06, relaxed": -2.8}, "standard_deviation": {"r²SCAN": 5.6, "HSE06": 5.3, "DD-PBE0": 5.3, "HISS": 4.7, "HSE06, relaxed": 5.4}}, "log10 of the rate per second of the lowest hop found at charge 0 (H₂ moves to another place), at 250 °C": {"sites": 6, "mean": {"r²SCAN": 1.1, "HSE06": 1.5, "DD-PBE0": 1.5, "HISS": 1.6, "HSE06, relaxed": 1.5}, "standard_deviation": {"r²SCAN": 4.2, "HSE06": 4.0, "DD-PBE0": 4.0, "HISS": 3.6, "HSE06, relaxed": 4.1}}, "log10 of the rate per second of the lowest hop found at charge 0 (H₂ moves to another place), at 400 °C": {"sites": 6, "mean": {"r²SCAN": 3.6, "HSE06": 3.9, "DD-PBE0": 3.9, "HISS": 4.0, "HSE06, relaxed": 3.9}, "standard_deviation": {"r²SCAN": 3.5, "HSE06": 3.4, "DD-PBE0": 3.4, "HISS": 3.0, "HSE06, relaxed": 3.4}}}